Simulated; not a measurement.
{"formula": "K4W2OCl10", "space_group": "I4/mmm", "property": "surface energy and band edges", "of": {"face": "(1 0 3)", "terminations": ["half a plane of Cl, with KO at 0.43 Å beneath it as cut", "half a plane of Cl, with KCl at 0.73 Å beneath it as cut"]}, "method": {"name": "r²SCAN+U+rVV10 (U = 3 eV on W) on a slab", "program": "dft"}, "notes": ["The cut leaves half of one plane on each side, and a face that ends in a whole plane can have very different values.", "The cut breaks 14.4 K–Cl (3.18 to 3.54 Å), 1.0 K–O (3.54 Å), 1.0 W–Cl (2.43 Å) and 1.0 W–O (1.87 Å) bonds per nm², for the two new faces together.", "The slab's two sides differ, so its energy and stress are their means, and any pair of numbers is in the order of the terminations.", "With a U, the d or f electrons at a face may have several states, and no other was sought.", "The slab is bare and stoichiometric. A learned potential (PET-OMat) chose its cut.", "The values leave out spin–orbit coupling.", "The remaining notes are on the crystal's structure and ground state.", "The magnetic orders were compared without spin–orbit coupling, which is strong on W, and can change which is lowest.", "r²SCAN+U+rVV10 can choose the wrong magnetic order, or give one to a crystal that really has none."], "caution": "Some of these results are doubtful; see the notes after them.", "values": {"mean_surface_energy_J_per_m2": null, "ionisation_energy_eV": null, "electron_affinity_eV": null}, "structure": {"cell": {"a": 7.071, "c": 17.477}, "sites": [["K", "4c", 0, 0.5, 0], ["K", "4d", 0, 0.5, 0.25], ["W", "4e", 0, 0, 0.1072], ["O", "2a", 0, 0, 0], ["Cl", "4e", 0, 0, 0.2453], ["Cl", "16m", 0.2429, 0.2429, 0.1127]], "relaxed_in": "r²SCAN+U+rVV10 (U = 3 eV on W)", "starting_structure": "a measured one from the Crystallography Open Database", "slab": {"atoms": 170, "thickness_A": 22.5, "surface_cell": {"a": 14.14, "b": 14.19, "gamma": 75.6}}}, "ground_state": {"method": "r²SCAN+U+rVV10", "program": "dft", "energy_above_hull_meV_per_atom": 0, "magnetic_order": "antiferromagnetic"}, "notes_on_the_results": {"notes": ["As cut, the slab has an electric field inside, from a polar cut or from charge that passes between its sides, and it wasn't relaxed. Another termination of this face needn't have one. Such a field tilts a slab's levels, and makes its energy depend on its thickness. So its figures are unreliable, and none is given as a value.", "The remaining notes are on the crystal's structure and ground state.", "The ground state's band edges weren't searched for again with spin–orbit coupling, so its gap with that may be too wide.", "The gap in r²SCAN+U+rVV10 may be too narrow, but a U on Mo or W can also open a gap in a crystal that is really a metal."], "on_the_method": {"known_error": "None applies, since it gives no value."}}, "run_times": {"this_property": ["The learned potential PET-OMat, first guess at the structure, which DFT may not use (34 atoms): 11 s on 4 vCPUs (AMD EPYC).", "The learned potential PET-OMat, screening and relaxations of candidate slabs, 7 runs: from 9 s (at most 96 atoms) to 8.2 min (at most 200 atoms, 8 faces) on 16 vCPUs, summing to 22 min.", "r²SCAN+U+rVV10 relaxation in a fixed cell, 5 runs (spin-polarised): from 69 s (34 atoms, 16 k-points, 6 steps) to 11 min (68 atoms, 4 k-points, cell with vacuum, 22 steps) on 16 vCPUs (AMD EPYC), summing to 26 min.", "r²SCAN+U+rVV10 single point, 13 runs (spin-polarised): from 12 s (34 atoms, 16 k-points) to 13 min (136 atoms, 4 k-points, cell with vacuum) on 16 vCPUs, summing to 45 min.", "r²SCAN+U+rVV10 single point, 2 runs (spin-polarised, cell with vacuum): 22 min (136 atoms, 24 k-points) and 29 min (170 atoms, 16 k-points) on 32 vCPUs (AMD EPYC).", "r²SCAN+U+rVV10 single point, with its SCF unconverged, 2 runs (170 atoms, 4 k-points, spin-polarised, cell with vacuum): 31 min to 3.5 h each on 32 vCPUs.", "r²SCAN+U+rVV10 single point, out of memory (170 atoms, 4 k-points, spin-polarised, cell with vacuum): 30 s on 32 vCPUs (Intel Xeon).", "r²SCAN+U+rVV10 single point with band energies, 2 runs (spin-polarised): 11 s (34 atoms, 8 k-points, bands at 1 k-point) and 6.0 min (102 atoms, 4 k-points, bands at 14 k-points, cell with vacuum) on 16 vCPUs (AMD EPYC).", "HSE06 single point with band energies (34 atoms, 8 k-points, bands at 1 k-point, spin-polarised): 34 s on 32 vCPUs (AMD EPYC).", "PBEsol+U single point, 2 runs (34 atoms, 4 k-points, spin-polarised): 10 to 13 s each on 4 vCPUs (AMD EPYC).", "PBEsol+U search for the lowest filling of the orbitals (34 atoms, 4 k-points, spin-polarised, light settings): 5.6 min on 4 vCPUs (AMD EPYC).", "HSE06 single point, 2 runs (spin-polarised): 3.4 min (34 atoms, 8 k-points) and 32 min (68 atoms, 2 k-points, cell with vacuum) on 32 vCPUs (AMD EPYC).", "Together these used 203 vCPU-hours.", "These runs were for 5 cuts of its faces together."]}}